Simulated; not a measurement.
{"formula": "RbNa2Bi", "space_group": "Pmmn", "property": "spin–orbit splittings at the band edges", "method": {"name": "r²SCAN with spin–orbit coupling", "program": "dft", "known_error": "In our tests on 11 semiconductors with no atom heavier than tellurium, r²SCAN's split-off energies were typically 5% under the measured ones (in Carrier and Wei, arXiv:cond-mat/0403409), while its gaps are usually too narrow, and its spin splittings have had only one test against measurement (Sakano et al., arXiv:1205.3005)."}, "notes": ["The bands, and so the gap, were made self-consistent with spin–orbit coupling, with no atom moved.", "The remaining notes are on the crystal's structure and ground state.", "Without spin–orbit coupling, the gap in r²SCAN+rVV10 of a compound of Pb, Bi or Po can be far wider than the real one, as it is in PbTe and Bi₂Te₃.", "With spin–orbit coupling a gap in r²SCAN+rVV10 is usually too narrow, so it needn't be nearer the real one than the gap without."], "values": {"r²SCAN_gap_without_the_coupling_eV": 0.31, "r²SCAN_gap_with_the_coupling_eV": 0.0}, "structure": {"origin_choice": 2, "cell": {"a": 5.465, "b": 7.406, "c": 7.349}, "sites": [["Rb", "2a", 0.25, 0.25, 0.0915], ["Na", "4e", 0.25, 0.0297, 0.6184], ["Bi", "2b", 0.25, 0.75, 0.2844]], "relaxed_in": "r²SCAN+rVV10", "starting_structure": "a calculated one from the Alexandria database"}, "ground_state": {"method": "r²SCAN+rVV10", "program": "dft", "energy_above_hull_meV_per_atom": 15, "magnetic_order": "none"}, "notes_on_the_results": {"notes": ["With the coupling any gap is under 0.05 eV in this functional, so there are no band edges to tell of.", "HSE06 with the coupling keeps a gap, of 0.05 eV.", "The remaining notes are on the crystal's structure and ground state.", "The crystal lies 15 meV per atom above another structure of this formula, one from the Materials Project in space group Fm-3m.", "Spin–orbit coupling takes the ground state's density of states at the Fermi level from 0.00 to 0.05 per eV per atom."]}, "run_times": {"this_property": ["r²SCAN single point, 2 runs (8 atoms): 3 s (45 k-points) and 15 s (128 k-points) on 4 vCPUs.", "r²SCAN single point with band energies, 3 runs (8 atoms, 72 k-points): from 8 s to 14 s (both of those: bands at 4 k-points) on 4 vCPUs (Intel Xeon), summing to 33 s.", "r²SCAN+SOC single point with band energies (8 atoms, 48 k-points, with a search for the band edges over many further k-points): 11 s on 16 vCPUs (Intel Xeon).", "Together these used 6.3 vCPU-minutes."]}}